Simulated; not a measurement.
{"formula": "BaSrAuIn", "space_group": "Amm2", "property": "plasma frequency and Fermi velocity", "method": {"name": "r²SCAN", "program": "The DFT code and BoltzTraP2 26.3.1", "known_error": "In our tests on 28 metals, its plasma frequencies missed the measured ones by 13% in the median and were mostly too high, most of all in the magnets Fe and FeSn, at 1.7 and 2.6 times the measured."}, "notes": ["BoltzTraP2 interpolated the bands from 268 irreducible k-points. The sums over the Fermi surface are at 300 K, without spin–orbit coupling. The plasma frequency is Drude's, unscreened. All electrons are taken to have one mean free path λ, which isn't calculated. Correlations that make electrons heavier are left out."], "structure": {"cell": {"a": 4.928, "b": 4.601, "c": 12.51}, "sites": [["Ba", "2a", 0, 0, 0], ["Sr", "2b", 0.5, 0, 0.2814], ["Au", "2b", 0.5, 0, 0.5906], ["In", "2a", 0, 0, 0.7123]], "relaxed_in": "r²SCAN", "starting_structure": "a calculated one from the Alexandria database"}, "values": {"plasma_frequency_eV": 3.36, "rms_fermi_velocity_1e5_m_per_s": 4.58, "resistivity_times_mean_free_path_1e-16_ohm_m2": 21.3, "lowest_plasma_frequency_eV": 2.15, "highest_plasma_frequency_eV": 4.04, "resistivity_times_mean_free_path_along_best_axis_1e-16_ohm_m2": 14.7, "resistivity_times_mean_free_path_along_worst_axis_1e-16_ohm_m2": 50.3}, "ground_state": {"method": "r²SCAN", "program": "dft", "energy_above_hull_meV_per_atom": 100, "magnetic_order": "none"}, "notes_on_the_results": {"notes": ["The plasma frequency is 4.04 eV along a, 3.60 along b and 2.15 along c, with a root mean square of 3.36. On their own k-mesh, these sums have 0.73 states per eV and atom at the Fermi level.", "The resistivity times λ is 14.7 × 10⁻¹⁶ Ω m² along a, 19.0 along b and 50.3 along c, with a harmonic mean of 21.3."]}, "run_times": {"this_property": ["r²SCAN single point with band energies, 3 runs (4 atoms, 320 k-points): from 12 s (bands at 98 k-points) to 21 s (bands at 320 k-points) on 4 vCPUs (AMD EPYC), summing to 47 s.", "BoltzTraP2, band interpolation and Boltzmann transport, 2 runs (4 atoms, 4 bands): 4 s (268 irreducible k-points) and 5 s (98 irreducible k-points) on 4 vCPUs (Intel Xeon).", "Together these used 3.7 vCPU-minutes."]}}